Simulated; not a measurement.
{"formula": "Sr4V2O4(Se2O5)(SeO3)4", "space_group": "Fdd2", "property": "relaxed structure and ground state", "method": {"name": "PBEsol", "program": "dft", "in_general": "The crystal is relaxed with density functional theory in a plane-wave PAW code, using PBEsol, a GGA functional, with spin. DFT starts from a learned potential's guess (PET-MAD or PET-OMat) where that lies near the starting structure, and from the starting structure too where the guess goes far. A few collinear magnetic orders are tried wherever a moment survives, and the relaxation keeps the starting symmetry unless such an order lowers it. All this is at 0 K, for perfectly ordered crystals, without zero-point energy, spin–orbit coupling, a Hubbard U or long-range dispersion forces."}, "structure": {"cell": {"a": 12.066, "b": 25.332, "c": 12.815}, "sites": [["Sr", "16b", 0.1071, 0.214, 0], ["Sr", "16b", 0.1216, 0.3766, 0.9778], ["V", "16b", 0.1068, 0.131, 0.2568], ["Se", "16b", 0.1007, 0.0618, 0.9594], ["Se", "16b", 0.1063, 0.4504, 0.725], ["Se", "16b", 0.1252, 0.0227, 0.5072], ["O", "8a", 0, 0, 0.4388], ["O", "16b", 0.0158, 0.424, 0.5345], ["O", "16b", 0.0332, 0.4052, 0.8003], ["O", "16b", 0.0404, 0.2152, 0.5576], ["O", "16b", 0.0477, 0.0519, 0.8372], ["O", "16b", 0.0574, 0.1663, 0.1607], ["O", "16b", 0.0716, 0.0493, 0.617], ["O", "16b", 0.0686, 0.1555, 0.3995], ["O", "16b", 0.0751, 0.2151, 0.802], ["O", "16b", 0.0804, 0.3289, 0.4596], ["O", "16b", 0.0861, 0.3713, 0.1889]], "relaxed_in": "PBEsol", "starting_structure": "a measured one from the Crystallography Open Database", "before_relaxation": {"space_group": "Fdd2", "cell": {"a": 12.158, "b": 25.161, "c": 12.859}, "sites": [["Sr", "16b", 0.1094, 0.2143, 0], ["Sr", "16b", 0.1212, 0.3794, 0.9769], ["V", "16b", 0.1055, 0.1305, 0.2555], ["Se", "16b", 0.098, 0.061, 0.9578], ["Se", "16b", 0.1099, 0.4502, 0.7235], ["Se", "16b", 0.1206, 0.0255, 0.5062], ["O", "8a", 0, 0, 0.4412], ["O", "16b", 0.0166, 0.4251, 0.53], ["O", "16b", 0.0352, 0.4066, 0.7971], ["O", "16b", 0.0388, 0.2139, 0.5562], ["O", "16b", 0.0476, 0.0522, 0.8357], ["O", "16b", 0.0553, 0.1654, 0.1604], ["O", "16b", 0.0653, 0.0527, 0.6126], ["O", "16b", 0.0691, 0.1548, 0.3994], ["O", "16b", 0.0763, 0.2198, 0.8026], ["O", "16b", 0.0809, 0.3288, 0.4579], ["O", "16b", 0.0894, 0.3703, 0.1901]]}}, "values": {"volume_Å3_per_atom": 14.84, "density_g_per_cm3": 4.28, "formation_energy_eV_per_atom": -1.843, "band_gap_eV": 2.69, "least_direct_gap_eV": 2.69, "magnetic_order": "none"}, "measured": ["Measured at an unlisted temperature: a = 12.158 Å, b = 25.161 Å and c = 12.859 Å (Yeon et al., Inorganic Chemistry, 2011; COD 4327890). The relaxed volume is 0.4% smaller. In the measured cell, the relaxed fractional coordinates put every atom within 0.13 Å of its measured place."], "notes_on_the_results": {"notes": ["Relaxed Sr₄V₂O₄(Se₂O₅)(SeO₃)₄: space group Fdd2, 66 atoms in the primitive cell, 14.84 Å³ per atom, 4.28 g/cm³", "Neighbours: Sr1 has 9 O at 2.46 to 3.12 Å. Sr2 has 7 O at 2.51 to 2.74 Å [1 more O at 3.20 Å]. V has 5 O (2 at 1.63 to 1.64 and 3 at 1.92 to 2.00 Å, the nearest two 109° apart). Se1, Se2 and Se3 have 3 O at 1.68 to 1.84 Å [SeO₃ trigonal pyramid]. O1 has 2 Se at 1.84 Å (123° apart). O2 has 1 Se at 1.74 Å and 1 V at 1.92 Å (Se–O–V 132°). O3 and O8 have 1 Se at 1.74 to 1.75 Å, 1 V at 1.98 to 2.00 Å (Se–O–V 125 to 126°) and 1 Sr at 2.61 to 2.63 Å. O4 has 1 Se at 1.68 Å and 1 Sr at 2.63 Å. O5 and O11 have 1 Se at 1.71 Å and 3 Sr at 2.55 to 2.74 Å. O6 and O10 have 1 V at 1.63 to 1.64 Å and 1 Sr at 2.46 to 2.56 Å. O7 has 1 Se at 1.69 Å and 3 Sr (1 at 2.51, 1 at 2.88 and 1 at 3.12 Å). O9 has 1 Se at 1.68 Å and 2 Sr at 2.52 and 2.57 Å. The shortest Sr–Se distance is 3.41 Å, Sr–V 3.86 Å and Sr–Sr 3.90 Å.", "DFT ends in this structure both from the starting structure and from a learned potential's guess.", "Formation energy: −1.843 eV per atom, from fcc Sr (space group Fm-3m), bcc V (space group Im-3m), trigonal Se (space group P3_121) and O₂ molecules.", "Magnetism: no moments survive from a start with parallel spins.", "Band gap (PBEsol): 2.69 eV, direct, at Γ. The conduction bands are as low at the zone-boundary point k = (1, 0, 0), to within 0.01 eV. Here k is in the reciprocal axes of the conventional cell."]}, "run_times": {"this_calculation": ["The learned potential PET-OMat, first guess at the structure, which DFT may not use (66 atoms): 19 s on 4 vCPUs (AMD EPYC).", "PBEsol single point, 3 runs (66 atoms): from 27 s to 57 s (both of those: 9 k-points, spin-polarised) on 16 vCPUs, summing to 1.9 min.", "PBEsol relaxation, 2 runs (66 atoms, 9 k-points): 34 s (7 steps) and 56 s (10 steps) on 16 vCPUs (Intel Xeon).", "PBEsol single point with band energies, 2 runs (66 atoms, 9 k-points): 28 s (bands at 19 k-points) and 61 s (bands at 42 k-points) on 16 vCPUs (AMD EPYC).", "Together these used 79 vCPU-minutes."]}}